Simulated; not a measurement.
{"formula": "AgSn2", "space_group": "I4/mcm", "property": "Bader charges", "method": {"name": "r²SCAN, with Bader's analysis of the density", "program": "our DFT code", "known_error": "In our tests on over 100 crystals, our DFT code's and VASP's mean charges of an element differed by 0.01 e in the median, and by about 0.3 e at most, in perchlorates, where our DFT code's match a calculation with all the electrons."}, "notes": ["A Bader charge is not an oxidation state: in a salt it's usually smaller, and in an alloy it also counts how the atoms share the space.", "Our own script averages the atoms' charges, and gives any maximum of the density on a bond between two like atoms of a non-metal or metalloid to those atoms.", "Electrons between the atoms, as in an electride, count as an atom's unless the density has a maximum there.", "The values leave out spin–orbit coupling.", "The remaining notes are on the crystal's structure and ground state.", "r²SCAN puts grey tin, the reference for Sn, about 0.1 eV per atom too far below white tin, the metal (against the real difference in Mehl et al., arXiv:2010.07168). So a metal's formation energy can be about 0.1 eV too high for each Sn atom, as our fit to measured intermetallics also finds, with a wide scatter. That changes its energy above the hull only where elemental Sn is a competing phase."], "caution": "The crystal's structure or ground state is in some doubt; see the notes after the results.", "values": {"mean_charges_e": {"Ag": -0.28, "Sn": 0.14}, "mean_basin_volumes_Å3": {"Ag": 19.7, "Sn": 25.7}}, "structure": {"cell": {"a": 6.981, "c": 5.836}, "sites": [["Ag", "4a", 0, 0, 0.25], ["Sn", "8h", 0.1565, 0.6565, 0]], "relaxed_in": "r²SCAN", "starting_structure": "a calculated one from the Alexandria database"}, "ground_state": {"method": "r²SCAN", "program": "our DFT code", "energy_above_hull_meV_per_atom": 144, "magnetic_order": "none"}, "notes_on_the_results": {"notes": ["The remaining notes are on the crystal's structure and ground state.", "The crystal's relaxation began in space group C2/m with 6 atoms in the primitive cell, and ended within 0.03 Å of the higher symmetry of space group I4/mcm.", "Another structure of this formula, one built by analogy with a form of AuSn₂, in space group Pbca, lies 6 meV per atom below the crystal."]}, "run_times": {"this_property": ["Our DFT code, r²SCAN single point with Bader charges (6 atoms, 9×9×9 k-mesh): 33 s on 4 vCPUs (AMD EPYC)."]}}